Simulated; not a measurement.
{"fragment": "CH2C(O)CHC(C)O", "formula": "C5H3O2", "face": "Rh(211)", "about": "Part of a network of reactions for the thermal atomic layer deposition of Rh on itself. The slab was cut from the crystal at rev-vdW-DF2's lattice (a = 3.811 Å), and is 8.4 Å thick, with its lowest 50% of atoms held. It has (111) terraces three atoms wide, between (100) steps. In rev-vdW-DF2's tests of this slab with Cl, CO and an adatom, a finer k-mesh than the energies' moved an energy of adsorption by up to 0.02 eV (1.3%), a wider cell (where the site was the same) by 0.006 eV (0.4%), and more held layers by 0.03 eV (1.7%), where the percentages are of those energies' mean size. The clean slab has no moment in rev-vdW-DF2, but r²SCAN+rVV10 has a magnetic state that is 2 meV an atom lower, which isn't used.", "method": "Plane-wave PAW DFT. rev-vdW-DF2 made the structures and vibrations, from starts that learned potentials proposed, and r²SCAN+rVV10, optB88-vdW and RPBE are single points on those structures. optB88-vdW is close kin to rev-vdW-DF2, so their agreement shows little, and RPBE has no dispersion, so it binds large fragments too weakly. A star marks what is adsorbed. Each fragment is alone in its cell on a clean face, where a film that grows is crowded and rough. Energies are electronic, with no zero-point energy unless they say so. The slab is Rh72, with its lowest 36 atoms held, in a cell of 1.07 nm² by 25 Å, with a dipole correction. Its k-mesh is 2×2 shifted for structures and 3×3 for energies, which are extrapolated from a Gaussian smearing of 0.2 eV. Each energy had a search for lower electronic states. rev-vdW-DF2's also tested for a magnet, and the other methods have spin only where it found one. Free molecules and solids were relaxed in rev-vdW-DF2 too, in cells and meshes of their own, and each method has one cutoff for them and the slab. Atoms count as bonded within 1.22 times the sum of their covalent radii plus 0.1 Å, and hollows of different stacking aren't told apart. Wavenumbers are with the slab held still, so by the reduced mass the stretch of a bond to one of its atoms is too low, by up to about half where that atom is much the lighter.", "search": "The learned potential PET-MAD relaxed 112 starts, which were made by docking it at random sites. It then tried 96 changes to the lowest. Another learned potential relaxed 144 more starts. DFT relaxed 5 of the proposed structures.", "known_errors": ["Against 9 binding energies of H, O and small molecules on Ru, Rh and Ir, derived from measurements, the mean absolute error was 0.33 eV (29% of the mean size) in rev-vdW-DF2, 0.49 (43%) in r²SCAN+rVV10, 0.33 (29%) in optB88-vdW and 0.29 (25%) in RPBE. In rev-vdW-DF2, all of them were too strong. RPBE's error is mostly that of NH₃ and two alkanes, which it binds too weakly or not at all. In rev-vdW-DF2, 7 differences between them of over 0.2 eV (0.61 on average) were 25% off, and 100% had the right sign. So rev-vdW-DF2 missed our pass mark (0.2 eV and 25%, with differences under 50% off and 85% right in sign). Trends between faces are barely tested. No measured case had a halogen, a precursor or a large ligand, or was on Mo or a compound.", "A random 75 early fragments were searched again, about three times as hard and from another seed. In rev-vdW-DF2 that found a state over 0.1 eV lower (3% of a mean formation energy) in 6 of them, by at most 0.8 eV. The larger ones among them had had about 50 to 65 starts on PET-MAD, where later ones have 112."], "first_starts_that_became_something_else_on_PET-MAD": {"CH2C(O)CHCCO*": 4, "cyclo[C(O)CCH2C(O)CH]*": 3, "[O][C]1[CH]2[C]3([O])[CH2][C]123*": 1, "cyclo[C(O)CH(C(C)(O))CH2]*": 1, "others": 2}, "formation_energy_eV": {"reaction": "5 CH4(g) + 2 H2O(g) → CH2C(O)CHC(C)O* + 10.5 H2(g)", "rev-vdW-DF2": 5.07, "r²SCAN+rVV10": 5.49, "optB88-vdW": 5.04, "RPBE": 7.57, "range": "2.53 eV, 44% of their mean size (0.45 eV without RPBE)", "signs": "agree"}, "in_rev-vdW-DF2": {"bonded": "C to 3 Rh; C to 1 Rh (×3); O to 1 Rh (×2)", "bonds_to_the_slab_Å": {"C1–Rh(s)": [1.98, 2.0, 2.01], "C2–Rh(s)": [2.38], "O3–Rh(s)": [2.05], "C4–Rh(s)": [2.14], "C7–Rh(s)": [2.13], "O10–Rh(s)": [2.15]}, "own_bonds_Å": {"C1–C2": 1.47, "C2–O3": 1.32, "C2–C4": 1.45, "C4–C6": 1.48, "C6–C7": 1.46, "C6–O10": 1.28}, "bader_charge_e": -1.05, "bader_charges_e": {"C1": -0.32, "C2": 0.65, "O3": -1.0, "C4": -0.11, "C6": 0.81, "C7": -0.14, "O10": -1.1}, "work_function_eV": {"clean": 5.15, "with_it": 5.03}, "d_band_centre_of_the_bonded_atoms_when_clean_eV": -1.75, "largest_move_of_a_slab_atom_Å": 0.13, "wavenumbers_cm-1": "111 127 201 232 268 326 353 380 400 422 497 546 601 639 648 665 780 884 920 962 995 1120 1205 1222 1336 1376 1403 2951 3023 3053", "poses_and_their_eV_above_it_on_the_structures_mesh": [["C to 3 Rh; C to 1 Rh (×3); O to 1 Rh (×2)", 0.0], ["C to 3 Rh; C to 1 Rh (×3); O to 1 Rh (×2)", 0.06], ["C to 4 Rh; C to 1 Rh (×2); O to 1 Rh", 0.22], ["C to 4 Rh; O to 1 Rh (×2); C to 1 Rh (×2)", 0.27], ["C to 4 Rh; C to 1 Rh (×3); O to 1 Rh", 0.32]], "structure_Å": "C1 0.00 0.00 0.05; C2 -0.65 -0.61 1.22; O3 -0.14 -1.72 1.70; C4 -1.89 -0.08 1.75; H5 -2.31 -0.62 2.62; C6 -2.37 1.31 1.56; C7 -3.80 1.53 1.75; H8 -4.26 0.89 2.52; H9 -4.08 2.58 1.82; O10 -1.57 2.25 1.26; Rh(s) -1.24 0.57 -1.42; Rh(s) 0.88 -1.16 -1.33; Rh(s) 1.22 1.42 -0.60; Rh(s) -2.66 -1.14 0.06; Rh(s) -0.55 -2.92 0.09; Rh(s) -4.69 0.60 0.05; Rh(s) -0.95 3.10 -0.61"}, "run_times": ["a search for a fragment's poses with the learned potential PET-MAD (82 atoms): 904 s on 16 vCPUs (Intel Xeon).", "relaxations with a learned potential, and not DFT (82 atoms): 22 s on one shared H100.", "rev-vdW-DF2 relaxation of a slab, 6 runs (72 to 82 atoms): 34 to 480 s each on 16 vCPUs (AMD EPYC, Intel Xeon).", "rev-vdW-DF2 single point on a slab, with a search for lower electronic states, 3 runs (72 to 82 atoms): 25 to 970 s each on 16 vCPUs (AMD EPYC, Intel Xeon).", "r²SCAN+rVV10 single point on a slab, with a search for lower electronic states, 2 runs (72 to 82 atoms): 122 to 146 s each on 16 vCPUs (AMD EPYC).", "optB88-vdW single point on a slab, with a search for lower electronic states, 2 runs (72 to 82 atoms): 38 to 64 s each on 16 vCPUs (AMD EPYC).", "RPBE single point on a slab, with a search for lower electronic states, 2 runs (72 to 82 atoms): 29 to 41 s each on 16 vCPUs (AMD EPYC).", "rev-vdW-DF2 force constants of an adsorbate by finite differences in the DFT code, 2 runs (82 atoms): 467 to 747 s each on 16 vCPUs (AMD EPYC, Intel Xeon)."]}